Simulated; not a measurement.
{"formula": "SnRuTe", "space_group": "P2_1/c", "property": "spin–orbit splittings at the band edges", "method": {"name": "r²SCAN with spin–orbit coupling", "program": "dft", "known_error": "In our tests on 11 semiconductors with no atom heavier than tellurium, r²SCAN's split-off energies were typically 5% under the measured ones (in Carrier and Wei, arXiv:cond-mat/0403409), while its gaps are usually too narrow, and its spin splittings have had only one test against measurement (Sakano et al., arXiv:1205.3005)."}, "notes": ["The bands, and so the gap, were made self-consistent with spin–orbit coupling, with no atom moved.", "The crystal has an inversion, which with time reversal keeps every level twofold, so no band's spins are split.", "Coordinates of k are in the reciprocal axes of the conventional cell."], "caution": "The crystal's structure or ground state is in some doubt; see the notes after the results.", "structure": {"cell": {"a": 6.459, "b": 6.762, "c": 6.815, "beta": 118.01}, "sites": [["Sn", "4e", 0.1508, 0.162, 0.2991], ["Ru", "4e", 0.262, 0.5064, 0.5023], ["Te", "4e", 0.3403, 0.6281, 0.1752]], "relaxed_in": "r²SCAN", "starting_structure": "a calculated one from the Alexandria database"}, "values": {"r²SCAN_gap_without_the_coupling_eV": 0.27, "r²SCAN_gap_with_the_coupling_eV": 0.29, "valence_top_at": "near k = (0, 0.48, 0)", "conduction_bottom_at": "near k = (0.56, 0, −0.28)", "valence_spin_splitting_meV": 0, "valence_spin_splitting_coefficient_α_eV_Å": 0, "conduction_spin_splitting_meV": 0, "conduction_spin_splitting_coefficient_α_eV_Å": 0}, "ground_state": {"method": "r²SCAN", "program": "dft", "energy_above_hull_meV_per_atom": 21, "magnetic_order": "none"}, "notes_on_the_results": {"notes": ["Without the coupling, neither edge is a threefold level that lies clear of the other bands, so no split-off energy is given.", "The remaining notes are on the crystal's structure and ground state.", "In r²SCAN, a gap as narrow as this crystal's is often half the real one, or less."]}, "run_times": {"this_property": ["r²SCAN+SOC single point with band energies (12 atoms, 60 k-points, with a search for the band edges over many further k-points): 26 s on 16 vCPUs (AMD EPYC)."]}}